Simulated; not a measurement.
{"formula": "InSb2Se4Br", "space_group": "C2/m", "property": "the gap and the moments in a hybrid functional", "method": {"name": "a hybrid functional, starting from the crystal as relaxed in r²SCAN+rVV10", "program": "dft", "settings": {"hybrid": "r2SCANh"}, "run_in": "r²SCANh", "as_run": ["The DFT code calculated the crystal as relaxed in r²SCAN+rVV10, with no atom moved, in r²SCANh, which has 10% exact exchange at every range, with the rest of exchange and correlation from r²SCAN."], "in_general": "Bands and any moments are made self-consistent in the hybrid from the ground state's magnetic order, with atoms held and without spin–orbit coupling. The less a crystal screens, the more exact exchange it needs. In our tests against 125 nonmagnetic solids' measured gaps, HSE06 was mostly nearer where PBE0 gave under 5 eV, which averaged 0.5 too wide. PBE0 was nearer above. Beyond 6.5 eV both fell short. The DFT code gives the levels and the moments, and our own scripts find the band edges among them."}, "notes": ["The DFT code calculated the crystal as relaxed in r²SCAN+rVV10, with no atom moved, in r²SCANh, which has 10% exact exchange at every range, with the rest of exchange and correlation from r²SCAN."], "structure": {"cell": {"a": 20.929, "b": 4.005, "c": 12.056, "beta": 118.65}, "sites": [["In", "4i", 0.1636, 0, 0.4394], ["Sb", "4i", 0.2038, 0, 0.0933], ["Sb", "4i", 0.4523, 0, 0.2222], ["Se", "4i", 0.0381, 0, 0.2162], ["Se", "4i", 0.1798, 0, 0.8594], ["Se", "4i", 0.2877, 0, 0.6556], ["Se", "4i", 0.4015, 0, 0.9768], ["Br", "4i", 0.395, 0, 0.4669]], "relaxed_in": "r²SCAN+rVV10", "starting_structure": "a measured one from the Crystallography Open Database"}, "values": {"band_gap_by_r²SCANh_in_eV": 1.7}, "notes_on_the_results": {"notes": ["Band gap (r²SCANh): 1.70 eV, indirect, from a point near k = (0.52, 0, 0.04) to a point near k = (0.67, 0, −0.5). At their nearest, the two edges' k-points lie 0.30 Å⁻¹ apart. The least direct gap is 1.78 eV, at a point near k = (0.52, 0, 0.04). r²SCAN+rVV10's own gap is 1.27 eV, and its least direct gap is 1.36 eV. Here k is in the reciprocal axes of the conventional cell."]}, "run_times": {"this_calculation": ["r²SCANh single point with band energies (16 atoms, 48 k-points, bands at 6 k-points): 41 s on 32 vCPUs (AMD EPYC)."]}}